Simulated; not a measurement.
{"formula": "BaSrZn3", "space_group": "Cmcm", "property": "Bader charges", "method": {"name": "r²SCAN+rVV10, with Bader's analysis of the density", "program": "our DFT code", "known_error": "In our tests on over 100 crystals, our DFT code's and VASP's mean charges of an element differed by 0.01 e in the median, and by about 0.3 e at most, in perchlorates, where our DFT code's match a calculation with all the electrons."}, "notes": ["Sites are numbered by element in the order of the structure's list, and are given only where an element's atoms differ by 0.05 e or more.", "A Bader charge is not an oxidation state: in a salt it's usually smaller, and in an alloy it also counts how the atoms share the space.", "Our own script averages the atoms' charges, and gives any maximum of the density on a bond between two like atoms of a non-metal or metalloid to those atoms.", "Electrons between the atoms, as in an electride, count as an atom's unless the density has a maximum there."], "values": {"mean_charges_e": {"Ba": 0.97, "Sr": 1.35, "Zn": -0.77}, "charges_of_unlike_sites_e": {"Zn1": -0.97, "Zn2": -0.69, "Zn3": -0.65}, "mean_basin_volumes_Å3": {"Ba": 37.0, "Sr": 20.8, "Zn": 29.4}}, "structure": {"cell": {"a": 4.31, "b": 30.02, "c": 4.513}, "sites": [["Ba", "4c", 0, 0.1956, 0.25], ["Sr", "4c", 0, 0.9367, 0.25], ["Zn", "4c", 0, 0.3501, 0.25], ["Zn", "4c", 0, 0.5213, 0.25], ["Zn", "4c", 0, 0.607, 0.25]], "relaxed_in": "r²SCAN+rVV10", "starting_structure": "a calculated one from the Alexandria database"}, "ground_state": {"method": "r²SCAN+rVV10", "program": "our DFT code", "energy_above_hull_meV_per_atom": 22, "magnetic_order": "none"}, "run_times": {"this_property": ["Our DFT code, r²SCAN+rVV10 single point with Bader charges (10 atoms, 432 k-points): 19 s on 16 vCPUs (AMD EPYC)."]}}